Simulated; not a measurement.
{"material": "amorphous SiO₂/largely crystalline HfO₂ with an oxide layer of 50% Dy and 50% Nb", "family": "dipole layers between amorphous silica and largely crystalline hafnia", "design": {"dopant": "Dy", "codopant": "Nb", "share": 50}, "added_cations_1e14_per_cm2": {"Dy": 3.63, "Nb": 3.63}, "method": "Learned potentials made this structure. NEP89 quenched the two films, and PET-MAD relaxed them, and then, with every mass set to 25 u, melted the middle of the stack at 5000 K, held it at 3200 K for 4.5 ps, cooled it to 1400 K in 9 ps and then to 100 K, and relaxed it. r²SCAN in our DFT code at 500 eV (PAW, Γ point, dipole correction) then relaxed it for up to 12 steps, towards 0.12 eV/Å. Atoms tagged 0 stayed where the potentials put them, and those tagged 2 moved as one body. The undoped stacks' and crystalline oxides' values were calculated beforehand in our DFT code, with the same PAW files. A threshold shift is the vacuum step of a blank, which is the same stack with a layer of HfO₂, less this stack's. The learned potential is poor for open 4f shells, so it melted Y in place of Dy, and only the DFT relaxation tells the two apart. There Dy is trivalent, with its 4f electrons held in the core, so their levels are left out of the gap.", "check_against_measurements": "This method missed its check: for six elements, differences between mean shifts were 0.32 V off, where 0.25 was allowed and predicting no change gives 0.44. That supports a large change's direction, and not its size. The other quantities are unchecked. Measured with Dy alone, in other stacks: about −0.25 V from a 1 nm cap, of which an unknown share reached the interface (Van Elshocht et al., Journal of Vacuum Science and Technology B 27, 209, 2009). No measured shift was compared for Nb.", "limits": "There is no silicon channel, gate metal or fixed charge, and the layer was put at the interface by hand. The potentials have no explicit long-range electrostatics. PET-MAD's energies favour large dipoles more than r²SCAN's do, so it probably exaggerates differences between layers. The slab's free faces can set its gap. The melt's height is fixed by an assumed volume for each oxide, which the added thickness mostly repeats.", "note": "This is one small glass. Its step scatters from glass to glass by 0.6 to 1.2 V, depending on the layer, so only the mean of many is a prediction. A state's shares are as our DFT code divides it among the atoms, and another division would give other shares.", "caution": "Some of these results are doubtful; see the notes after them.", "zero_of_the_shifts": "The blank only adds HfO₂ to HfO₂, which should shift nothing, yet its vacuum step lies 0.26 ± 0.05 V from that of the stack with no layer, for an unknown cause. So the zero of these shifts is unsure by about that much, and those from the blank were mostly more negative than the measured ones.", "threshold_shift_of_all_cells_V": {"mean": -0.308, "standard_error": 0.074, "cells": 126, "mean_from_the_stack_with_no_layer": -0.041}, "r2SCAN": {"vacuum_step_hafnia_less_silica_eV": -0.638, "slab_gap_eV": 3.339, "highest_filled_state_shares": {"O": 0.95, "Si": 0.0, "Hf": 0.05, "Dy": 0.0, "Nb": 0.0}, "lowest_empty_state_shares": {"O": 0.34, "Si": 0.01, "Hf": 0.01, "Dy": 0.04, "Nb": 0.6}, "threshold_shift_V": -1.22, "largest_force_left_eV_per_angstrom": 0.086, "dopants": {"Dy": {"effective_coordination_number": 5.44, "oxygen_bond_angstrom": 2.252, "share_of_its_oxygens_on_Si": 0.5, "share_of_its_oxygens_on_Hf": 0.15}, "Nb": {"effective_coordination_number": 4.09, "oxygen_bond_angstrom": 1.886, "share_of_its_oxygens_on_Si": 0.31, "share_of_its_oxygens_on_Hf": 0.25}}, "Si_O_Si_bridges": 42, "oxygens_on_one_Si": 12, "O_O_bonds": 0}, "structure_from_the_learned_potentials": {"cell_angstrom": [10.5, 10.5, 30.0], "elements": "O O Si O Si O O O O O Si Si O O O O O O O Si O O Si O O O O O Si O O O O Si O Si O Si O O Si O O O Si O O O Si O Si Si Si Si Si O O O O O O O O O Si Si Si Si O Si O Si Hf O O O Hf Hf O O O O O O Hf Hf O O O O O O O O O O O O O O O Hf Hf O O Hf Hf O O Hf Hf O O O Hf O O Hf Hf Hf O Hf O O O O O Hf O O Hf Hf O Hf O O O O Hf Hf O O Hf Hf O O O Dy O Nb O O O O Nb O O Dy O Dy Nb O O O Nb O Dy O", "tags": "000100110111100000111011001101010000010101100100101111111100111110000000112212212121222121111221222222112111122221221122112121122211211112121112111111111111111111111111", "positions_angstrom": [[3.497, 2.172, 6.488], [4.709, 10.22, 8.815], [0.591, 2.062, 8.85], [7.399, 2.521, 9.643], [2.102, 1.363, 6.498], [1.678, 7.81, 5.39], [0.928, 2.129, 10.437], [3.07, 3.404, 11.492], [9.574, 1.588, 8.506], [8.756, 0.333, 10.587], [6.057, 3.394, 9.419], [9.954, 5.451, 12.107], [5.544, 3.836, 10.873], [1.025, 2.388, 5.832], [9.637, 4.157, 6.581], [4.038, 8.484, 6.042], [7.383, 0.137, 8.457], [5.687, 0.768, 6.648], [4.85, 8.088, 10.675], [4.217, 4.517, 11.495], [9.504, 6.236, 10.745], [10.448, 8.305, 9.123], [4.927, 9.703, 10.431], [8.794, 4.498, 12.803], [1.365, 6.654, 7.77], [8.922, 6.267, 8.201], [8.024, 8.22, 9.828], [2.304, 7.788, 10.05], [2.509, 8.99, 6.148], [9.053, 5.303, 15.232], [2.26, 10.498, 5.623], [3.88, 10.304, 11.492], [4.19, 7.248, 8.419], [8.236, 1.189, 9.325], [9.948, 6.637, 5.855], [6.011, 10.142, 7.789], [7.526, 5.428, 6.161], [3.782, 7.143, 9.942], [5.747, 3.474, 6.563], [4.522, 8.612, 13.552], [4.978, 2.168, 7.102], [0.024, 6.532, 13.163], [0.659, 4.436, 11.691], [4.911, 2.234, 8.745], [9.001, 5.64, 6.71], [8.568, 8.967, 12.311], [5.216, 6.1, 6.523], [1.629, 1.094, 8.046], [1.924, 1.359, 14.299], [0.963, 3.523, 8.21], [3.317, 9.665, 12.924], [9.255, 7.205, 9.469], [2.534, 3.263, 16.846], [1.494, 3.059, 11.656], [8.001, 9.43, 10.891], [3.75, 5.653, 10.456], [5.122, 6.188, 15.757], [1.414, 2.303, 13.069], [6.573, 4.87, 8.616], [2.074, 9.091, 7.701], [9.311, 2.702, 14.789], [6.426, 9.935, 11.128], [0.626, 0.372, 14.498], [2.253, 2.216, 15.598], [8.429, 4.059, 14.361], [6.244, 4.941, 7.008], [4.938, 7.596, 7.05], [1.471, 7.997, 8.696], [6.199, 8.6, 7.323], [1.042, 6.544, 6.172], [1.518, 5.007, 5.888], [0.704, 3.779, 6.607], [9.666, 9.015, 20.473], [6.218, 2.409, 18.751], [6.166, 6.538, 22.795], [9.666, 4.015, 22.605], [6.114, 3.729, 20.437], [7.916, 5.423, 23.087], [7.912, 9.302, 24.541], [9.697, 7.599, 18.908], [6.166, 4.014, 22.603], [7.85, 5.154, 20.879], [2.666, 6.538, 22.796], [0.92, 7.873, 20.78], [4.415, 5.424, 23.087], [0.914, 0.175, 23.073], [7.919, 6.863, 24.607], [7.854, 2.642, 20.738], [9.665, 1.295, 22.787], [6.097, 7.557, 19.019], [2.395, 2.506, 18.346], [9.583, 2.404, 18.938], [4.422, 5.152, 20.982], [4.413, 9.303, 24.545], [4.416, 6.862, 24.61], [0.911, 5.151, 20.974], [6.163, 9.266, 22.591], [4.414, 4.049, 24.556], [9.666, 6.541, 22.785], [4.414, 1.607, 24.602], [9.666, 9.269, 22.589], [6.166, 8.013, 24.177], [4.361, 6.486, 19.425], [4.489, 10.427, 20.82], [2.666, 9.264, 22.591], [7.947, 6.439, 19.263], [9.643, 3.754, 20.46], [0.963, 2.616, 20.559], [5.99, 5.067, 18.934], [0.914, 5.423, 23.086], [9.666, 8.011, 24.172], [0.916, 4.049, 24.558], [0.915, 1.607, 24.604], [2.66, 5.202, 19.072], [2.666, 8.012, 24.178], [2.665, 1.29, 22.785], [0.22, 0.996, 17.013], [4.437, 1.075, 19.057], [9.666, 2.757, 24.185], [6.165, 2.756, 24.183], [4.067, 3.704, 16.76], [0.79, 1.143, 19.077], [7.914, 4.049, 24.559], [7.929, 7.898, 20.717], [2.664, 4.014, 22.602], [7.597, 6.133, 17.199], [6.879, 8.735, 16.204], [4.414, 0.174, 23.071], [0.911, 6.862, 24.607], [6.165, 1.29, 22.789], [7.949, 1.208, 19.27], [2.616, 3.777, 20.449], [7.915, 1.607, 24.605], [2.632, 9.084, 20.453], [0.885, 10.408, 20.887], [4.367, 7.911, 20.829], [9.594, 10.379, 19.033], [0.914, 9.302, 24.544], [0.911, 6.436, 19.382], [7.915, 0.177, 23.072], [7.199, 7.183, 14.134], [7.868, 10.428, 20.934], [6.177, 9.006, 20.477], [2.665, 2.756, 24.181], [4.293, 2.633, 20.42], [6.94, 3.833, 14.848], [9.932, 7.704, 15.614], [10.427, 8.832, 13.587], [1.921, 8.936, 12.798], [9.532, 1.022, 15.656], [1.457, 4.453, 16.63], [9.705, 5.159, 19.041], [2.651, 7.652, 18.923], [4.622, 0.566, 17.083], [6.309, 0.028, 16.571], [6.139, 0.496, 14.832], [2.622, 0.04, 19.03], [6.031, 4.282, 16.773], [8.762, 10.044, 14.74], [0.679, 5.834, 15.258], [8.116, 7.149, 15.74], [6.271, 10.331, 18.874], [7.922, 1.043, 16.99], [2.643, 6.666, 14.625], [4.374, 6.666, 14.218], [3.212, 0.461, 13.891], [6.814, 9.326, 13.685], [4.527, 5.26, 12.907]]}, "structure_after_r2SCAN": {"cell_angstrom": [10.5, 10.5, 30.0], "elements": "O O Si O Si O O O O O Si Si O O O O O O O Si O O Si O O O O O Si O O O O Si O Si O Si O O Si O O O Si O O O Si O Si Si Si Si Si O O O O O O O O O Si Si Si Si O Si O Si Hf O O O Hf Hf O O O O O O Hf Hf O O O O O O O O O O O O O O O Hf Hf O O Hf Hf O O Hf Hf O O O Hf O O Hf Hf Hf O Hf O O O O O Hf O O Hf Hf O Hf O O O O Hf Hf O O Hf Hf O O O Dy O Nb O O O O Nb O O Dy O Dy Nb O O O Nb O Dy O", "tags": "000100110111100000111011001101010000010101100100101111111100111110000000112212212121222121111221222222112111122221221122112121122211211112121112111111111111111111111111", "positions_angstrom": [[3.497, 2.172, 6.488], [4.709, 10.22, 8.815], [0.591, 2.062, 8.85], [7.391, 2.523, 9.643], [2.102, 1.363, 6.498], [1.678, 7.81, 5.39], [0.879, 2.147, 10.435], [2.954, 3.46, 11.488], [9.574, 1.588, 8.506], [8.712, 0.329, 10.602], [6.042, 3.394, 9.435], [9.813, 5.512, 12.072], [5.48, 3.799, 10.885], [1.025, 2.388, 5.832], [9.637, 4.157, 6.581], [4.038, 8.484, 6.042], [7.383, 0.137, 8.457], [5.687, 0.768, 6.648], [4.816, 8.11, 10.686], [4.153, 4.52, 11.49], [9.39, 6.3, 10.72], [10.448, 8.305, 9.123], [4.844, 9.728, 10.427], [8.598, 4.612, 12.731], [1.365, 6.654, 7.77], [8.922, 6.267, 8.201], [7.975, 8.277, 9.749], [2.3, 7.769, 10.045], [2.509, 8.99, 6.148], [8.777, 5.464, 15.152], [2.26, 10.498, 5.623], [3.755, 10.325, 11.444], [4.19, 7.248, 8.419], [8.236, 1.189, 9.325], [9.948, 6.637, 5.855], [6.011, 10.142, 7.789], [7.526, 5.428, 6.161], [3.781, 7.139, 9.938], [5.747, 3.474, 6.563], [4.27, 8.686, 13.504], [4.978, 2.168, 7.102], [-0.132, 6.595, 13.128], [0.504, 4.485, 11.635], [4.911, 2.234, 8.745], [9.001, 5.64, 6.71], [8.38, 8.919, 12.281], [5.216, 6.1, 6.523], [1.629, 1.094, 8.046], [1.662, 1.41, 14.256], [0.963, 3.523, 8.21], [3.088, 9.726, 12.859], [9.212, 7.253, 9.441], [2.162, 3.372, 16.734], [1.375, 3.132, 11.64], [7.905, 9.442, 10.861], [3.77, 5.634, 10.39], [4.81, 6.304, 15.754], [1.223, 2.414, 13.057], [6.573, 4.87, 8.616], [2.074, 9.091, 7.701], [9.007, 2.843, 14.692], [6.342, 9.995, 11.094], [0.333, 0.468, 14.424], [1.971, 2.229, 15.576], [8.156, 4.219, 14.282], [6.244, 4.941, 7.008], [4.938, 7.596, 7.05], [1.471, 7.997, 8.696], [6.199, 8.6, 7.323], [1.042, 6.544, 6.172], [1.518, 5.007, 5.888], [0.704, 3.779, 6.607], [9.138, 9.195, 20.308], [5.763, 2.628, 18.532], [5.638, 6.713, 22.619], [9.138, 4.19, 22.429], [5.618, 3.912, 20.271], [7.388, 5.598, 22.911], [7.384, 9.477, 24.365], [9.171, 7.792, 18.749], [5.638, 4.189, 22.428], [7.336, 5.329, 20.72], [2.137, 6.713, 22.621], [0.402, 8.059, 20.62], [3.887, 5.599, 22.911], [0.386, 0.35, 22.897], [7.391, 7.038, 24.431], [7.349, 2.819, 20.569], [9.137, 1.47, 22.611], [5.585, 7.763, 18.833], [2.018, 2.653, 18.248], [9.096, 2.59, 18.771], [3.906, 5.331, 20.791], [3.885, 9.478, 24.369], [3.888, 7.037, 24.434], [0.398, 5.324, 20.804], [5.635, 9.441, 22.416], [3.886, 4.224, 24.38], [9.138, 6.716, 22.609], [3.885, 1.782, 24.426], [9.138, 9.444, 22.414], [5.638, 8.188, 24.002], [3.852, 6.67, 19.234], [3.974, 10.608, 20.619], [2.137, 9.439, 22.415], [7.422, 6.624, 19.129], [9.148, 3.934, 20.294], [0.474, 2.803, 20.392], [5.521, 5.272, 18.782], [0.386, 5.598, 22.91], [9.138, 8.186, 23.996], [0.388, 4.224, 24.382], [0.387, 1.782, 24.428], [2.136, 5.384, 18.901], [2.137, 8.187, 24.002], [2.136, 1.465, 22.61], [-0.164, 1.122, 16.9], [3.911, 1.261, 18.854], [9.137, 2.932, 24.009], [5.637, 2.931, 24.008], [3.672, 3.876, 16.649], [0.301, 1.315, 18.949], [7.386, 4.224, 24.384], [7.4, 8.081, 20.562], [2.136, 4.189, 22.426], [7.207, 6.252, 17.067], [6.584, 8.896, 16.052], [3.886, 0.349, 22.896], [0.382, 7.037, 24.432], [5.637, 1.465, 22.613], [7.46, 1.397, 19.104], [2.134, 3.96, 20.279], [7.387, 1.782, 24.43], [2.122, 9.254, 20.277], [0.379, 10.586, 20.712], [3.85, 8.085, 20.637], [9.094, 10.57, 18.88], [0.386, 9.477, 24.368], [0.39, 6.624, 19.24], [7.387, 0.352, 22.896], [6.843, 7.263, 14.053], [7.351, 10.606, 20.758], [5.661, 9.203, 20.295], [2.137, 2.931, 24.006], [3.824, 2.809, 20.237], [6.659, 4.009, 14.752], [9.601, 7.865, 15.531], [10.199, 8.947, 13.549], [1.677, 9.038, 12.681], [9.176, 1.162, 15.532], [1.028, 4.487, 16.483], [9.2, 5.346, 18.891], [2.129, 7.837, 18.746], [4.198, 0.724, 16.886], [5.898, 0.178, 16.418], [5.787, 0.613, 14.669], [2.125, 0.194, 18.839], [5.675, 4.349, 16.697], [8.453, 10.196, 14.576], [0.415, 6.033, 15.22], [7.781, 7.267, 15.649], [5.799, 10.532, 18.69], [7.519, 1.21, 16.8], [2.412, 6.756, 14.521], [4.158, 6.734, 14.165], [2.947, 0.518, 13.828], [6.562, 9.418, 13.594], [4.392, 5.3, 12.888]]}, "notes_on_the_results": {"known_limit": "Where our DFT code holds a lanthanide's 4f shell in the core, it uses pslibrary's PAW files with an added f projector. That projector was set by agreement with VASP, so a repeat in VASP isn't wholly independent. "}, "run_times": ["melt and quench of 2 cells with the learned potential PET-MAD, 64 runs (168 atoms): 1,987 to 5,715 s each on 4 vCPUs (AMD EPYC, Intel Xeon).", "r²SCAN relaxation in our DFT code, 127 runs (168 atoms): 121 to 622 s each on 16 vCPUs (AMD EPYC, Intel Xeon).", "HSE06 single point in our DFT code, 4 runs (168 atoms): 424 to 1,151 s each on 16 vCPUs (AMD EPYC, Intel Xeon)."]}